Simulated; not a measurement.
{"formula": "Cu2Ag5Zn4", "space_group": "C2/m", "property": "relaxed structure and formation energy", "method": {"name": "r²SCAN", "program": "dft", "known_error": "On alloys and other crystals with few anions or none in our tests, it missed measured formation enthalpies by 0.05 eV per atom and volumes by 1.5% on average. Its competing phases and elements may have used any of our builds. Put on one zero, their energies agreed within 0.13 meV per atom in nine of ten, but about one magnetic run in fifty ended in another state."}, "notes": ["A learned potential took the relaxation's first steps, and DFT finished it. No distortion of lower symmetry was looked for, except any that an order of spins or orbitals brings, so the crystal may be unstable against one.", "The hull is built from a list of measured and predicted phases of these elements, in the same method. Most of those were relaxed by a learned potential and then loosely by DFT, which in a few left the potential's cell as it was.", "In our tests the cohesive energies of 22 transition metals missed by 0.4 eV per atom on average, and a compound carries its elements' errors in proportion.", "The states at the Fermi level are averaged over about 0.1 eV.", "A label such as Ag1 counts that element's sites, in the structure's order.", "The formation energy is relative to fcc Cu, fcc Ag and hcp Zn.", "Our list of phases has no other structure of this formula, so none was compared."], "values": {"formation_energy_eV_per_atom": -0.002, "energy_above_hull_meV_per_atom": 66, "cohesive_energy_eV_per_atom": 2.55, "band_gap_eV": 0.0, "states_at_fermi_level_per_eV_per_atom": 0.26, "unenhanced_sommerfeld_coefficient_mJ_per_K2_per_mol_of_atoms": 0.62, "density_g_per_cm3": 9.34, "volume_Å3_per_atom": 15.0, "magnetic_order": "none", "dimensions_of_bonding": 3, "is_polar": false, "nearest_neighbours_Å": {"Cu–Zn": 2.52, "Zn–Zn": 2.63, "Ag–Zn": 2.69}, "neighbours": {"Cu": "4 Zn (2 at 2.52 and 2 at 2.56 Å), 3 Cu (1 at 2.61 and 2 at 2.88 Å) and 5 Ag (2 at 2.70, 2 at 2.76 and 1 at 3.00 Å) [anticuboctahedron]", "Ag1": "6 Zn (4 at 2.75 and 2 at 3.22 Å), 6 Ag (4 at 2.85 and 2 at 2.88 Å) and 2 Cu at 3.00 Å", "Ag2": "4 Zn (2 at 2.72, 1 at 2.81 and 1 at 3.19 Å), 2 Cu at 2.76 Å and 7 Ag at 2.82 to 2.98 Å", "Ag3": "2 Zn at 2.69 Å, 2 Cu at 2.70 Å and 7 Ag at 2.82 to 2.89 Å", "Zn1": "6 Zn (2 at 2.63, 2 at 2.67 and 2 at 2.88 Å) and 6 Ag (4 at 2.69 to 2.72 and 2 at 3.19 to 3.22 Å)", "Zn2": "4 Cu (2 at 2.52 and 2 at 2.56 Å), 4 Zn (2 at 2.67 and 2 at 2.88 Å) and 3 Ag (2 at 2.75 and 1 at 2.81 Å)"}, "lowest_mixture_of_other_formulas": [{"formula": "Cu5Zn8", "space_group": "I-43m", "share_of_atoms": 0.473, "formation_energy_eV_per_atom": -0.126, "structure_is_from": "the Materials Project"}, {"formula": "Ag", "share_of_atoms": 0.309}, {"formula": "Ag2Zn", "space_group": "P-62m", "share_of_atoms": 0.218, "formation_energy_eV_per_atom": -0.038, "structure_is_from": "Alexandria"}], "energy_above_that_mixture_meV_per_atom": 66}, "structure": {"cell": {"a": 16.771, "b": 2.883, "c": 7.084, "beta": 105.51}, "sites": [["Cu", "4i", 0.0666, 0, 0.4377], ["Ag", "2a", 0, 0, 0], ["Ag", "4i", 0.2946, 0, 0.3749], ["Ag", "4i", 0.3576, 0, 0.7862], ["Zn", "4i", 0.1827, 0, 0.9326], ["Zn", "4i", 0.4451, 0, 0.2717]], "relaxed_in": "r²SCAN", "before_relaxation": {"source": "a calculated one from the Alexandria database", "space_group": "C2/m", "cell": {"a": 16.945, "b": 2.882, "c": 7.335, "beta": 104.73}, "sites": [["Cu", "4i", 0.0683, 0, 0.448], ["Ag", "2a", 0, 0, 0], ["Ag", "4i", 0.2943, 0, 0.3698], ["Ag", "4i", 0.3587, 0, 0.7776], ["Zn", "4i", 0.1802, 0, 0.9399], ["Zn", "4i", 0.4487, 0, 0.2702]]}}, "notes_on_the_results": {"notes": ["No lower state came from starting with parallel spins."]}, "run_times": {"relaxation_and_ground_state": ["The learned potential PET-MAD, first guess at the structure, which DFT may not use (11 atoms): 13 s on 4 vCPUs (AMD EPYC).", "r²SCAN single point, 2 runs (11 atoms): 17 s (225 k-points, light settings) and 25 s (60 k-points, spin-polarised) on 4 vCPUs (Intel Xeon).", "r²SCAN single point, 3 runs (11 atoms): from 5 s (225 k-points, spin-polarised, light settings) to 14 s (648 k-points) on 16 vCPUs (AMD EPYC), summing to 28 s.", "r²SCAN relaxation, 2 runs (11 atoms): 27 s (240 k-points, 7 steps) and 27 s (648 k-points, 6 steps) on 16 vCPUs.", "r²SCAN single point with band energies (11 atoms, 320 k-points, bands at 404 k-points): 23 s on 16 vCPUs (AMD EPYC).", "Together these used 32 vCPU-minutes."]}}